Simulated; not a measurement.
{"formula": "NaCo2Mo2O10H3", "space_group": "C2/m", "property": "band gap", "method": {"name": "HSE06, without phonons or spin–orbit coupling", "program": "dft", "known_error": "In our tests on 44 magnetic insulators of 3d metals, HSE06 missed the measured gap, mostly an edge of absorption, by 0.7 eV on average, and was usually too wide."}, "notes": ["Whether the gap is direct is judged in the zone of the magnetic cell, which is twice as large as the crystal's primitive cell and folds its bands.", "Excitations within a partly filled d shell can absorb light far below this gap.", "The remaining notes are on the crystal's structure and ground state.", "r²SCAN+U can choose the wrong magnetic order, or give one to a crystal that really has none."], "values": {"band_gap_eV": 3.99, "gap_type": "indirect, but nearly direct", "least_direct_gap_eV": 4.02, "sizes_of_the_largest_moments_within_atomic_spheres_μB": {"Co": 2.63}}, "structure": {"cell": {"a": 9.272, "b": 6.355, "c": 7.626, "beta": 115.71}, "sites": [["Na", "2a", 0, 0, 0], ["Co", "4f", 0.25, 0.25, 0.5], ["Mo", "4i", 0.4192, 0, 0.212], ["O", "4i", 0.1453, 0, 0.5812], ["O", "4i", 0.2617, 0, 0.9812], ["O", "4i", 0.3307, 0, 0.3832], ["O", "8j", 0.0398, 0.2742, 0.2409], ["H", "2c", 0, 0, 0.5], ["H", "4i", 0.178, 0, 0.7217]], "relaxed_in": "r²SCAN+U (U = 2.3 eV on Co and 2.7 eV on Mo)", "starting_structure": "a calculated one from the Open Quantum Materials Database"}, "ground_state": {"method": "r²SCAN+U", "program": "dft", "energy_above_hull_meV_per_atom": 0, "band_gap_eV": 3.2, "magnetic_order": "antiferromagnetic"}, "run_times": {"this_property": ["HSE06 single point with band energies (36 atoms, 18 k-points, bands at 6 k-points, spin-polarised): 92 s on 16 vCPUs (AMD EPYC)."]}}